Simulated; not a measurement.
{"formula": "CsCeReN4", "space_group": "P2_1/m", "property": "effective masses", "method": {"name": "r²SCAN without spin–orbit coupling or phonons, as the bare bands' conductivity masses, averaged over each edge's carriers at 300 K", "program": "The DFT code and BoltzTraP2 26.3.1"}, "notes": ["A carrier's mass is the harmonic mean over directions.", "The distance to the next band is the least at one k-point, among the states within 0.1 eV of the edge.", "Spin–orbit coupling on its heavy atoms can change the masses markedly.", "Values are capped at 50 mₑ. A heavier mass is only rough, and the interpolation's noise can make it far too light.", "Coordinates of k are in the reciprocal axes of the conventional cell.", "The remaining notes are on the crystal's structure and ground state.", "The gap in r²SCAN is typically 20 to 30% too narrow, by our tests."], "caution": "Some of these results are doubtful; see the notes after them.", "structure": {"cell": {"a": 6.131, "b": 6.002, "c": 8.275, "beta": 106.57}, "sites": [["Cs", "2e", 0.2192, 0.25, 0.4338], ["Ce", "2e", 0.2855, 0.25, 0.9497], ["Re", "2e", 0.755, 0.25, 0.8582], ["N", "2e", 0.9406, 0.25, 0.7241], ["N", "2e", 0.958, 0.25, 0.0593], ["N", "4f", 0.4394, 0.5146, 0.1567]], "relaxed_in": "r²SCAN", "starting_structure": "a calculated one from the Alexandria database"}, "values": {"electron_mass_mₑ": 26, "electron_masses_by_direction_mₑ": {"along b": 13, "at 3° from a": 25, "at 3° from the normal to the ab plane": "over 50"}, "electron_density_of_states_mass_mₑ": 24, "effective_density_of_conduction_states_at_300_K_per_cm3": 2.9e+21, "conduction_bottom_at": "zone-boundary point k = (0.5, 0, 0)", "distance_to_the_next_conduction_band_eV": 0.0, "hole_mass_mₑ": 4.6, "hole_masses_by_direction_mₑ": {"along a": 3.0, "along b": 4.6, "normal to the ab plane": 9.9}, "hole_density_of_states_mass_mₑ": 6.0, "effective_density_of_valence_states_at_300_K_per_cm3": 3.7e+20, "valence_top_at": "near k = (0.21, 0, 0.24)", "distance_to_the_next_valence_band_eV": 0.02}, "ground_state": {"method": "r²SCAN", "program": "dft", "energy_above_hull_meV_per_atom": 59, "magnetic_order": "none"}, "notes_on_the_results": {"notes": ["Electrons, whose edge lies at the zone-boundary point k = (0.5, 0, 0): 13.3 mₑ along b, 24.9 at 3° from a and 480 at 3° from the normal to the ab plane, with a harmonic mean of 25.6. Their density-of-states mass, with all bands and valleys, is 23.8 mₑ. At the edge's own wavevector, the next band lies 0.02 eV higher. Among the states within 0.1 eV of the edge, that vertical distance falls to zero.", "HSE06 puts the conduction bottom at zone-boundary point k = (0.5, 0, −0.5), so the electrons' masses may differ from these.", "The conduction band may be cerium's 4f, which r²SCAN misplaces."], "on_the_method": {"known_error": "We have no test on bands as narrow as its electrons' and holes', whose masses depend strongly on the functional, and whose real carriers often hop as small polarons."}}, "run_times": {"this_property": ["r²SCAN single point with band energies, 4 runs (14 atoms, 36 k-points): from 12 s (bands at 63 k-points) to 27 s (bands at 320 k-points) on 16 vCPUs (Intel Xeon), summing to 85 s.", "r²SCAN single point with band energies, 2 runs (14 atoms, 36 k-points): 10 s (bands at 1 k-point) and 27 s (bands at 37 k-points) on 4 vCPUs (Intel Xeon).", "BoltzTraP2, band interpolation and Boltzmann transport (14 atoms, 17 bands, 345 irreducible k-points): 14 s on 4 vCPUs (AMD EPYC).", "Together these used 26 vCPU-minutes."]}}